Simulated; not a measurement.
{"formula": "Na2ZnF5", "space_group": "Immm", "property": "magnetic ground state among collinear orders", "method": {"name": "r²SCAN", "program": "dft", "known_error": "On oxides and halides that come out as metals without a U in our tests, it told rightly whether a magnet has a net moment or is an antiferromagnet in 25 of 44, and gave moments to 32 of 38 that have no magnetic order. Its competing phases and elements may have used any of our builds. Put on one zero, their energies agreed within 0.13 meV per atom in nine of ten, but about one magnetic run in fifty ended in another state."}, "notes": ["The moments are spins alone, and a site's is that within a sphere whose radius is about 0.4 of its atom's shortest bond.", "A label such as F1 counts that element's sites, in the structure's order.", "Without a U, r²SCAN can turn an insulating oxide or halide with moments into a metal.", "r²SCAN can give a metal moments that are too large, or that the real one lacks, and can choose the wrong order."], "caution": "Some of these results are doubtful; see the notes after them.", "structure": {"cell": {"a": 3.841, "b": 5.293, "c": 10.201}, "sites": [["Na", "4i", 0, 0, 0.3227], ["Zn", "2a", 0, 0, 0], ["F", "2b", 0, 0.5, 0.5], ["F", "8l", 0, 0.2504, 0.1358]], "relaxed_in": "r²SCAN", "starting_structure": "a calculated one from the Alexandria database"}, "values": {"magnetic_order": "ferromagnetic", "kind_of_order_is_decided_in_this_method": false, "net_moment_μB_per_formula_unit": 1.0, "magnetisation_T": 0.11, "site_moments_μB": {"Zn": 0.29, "F1": 0.13, "F2": 0.15}, "spin_polarisation_at_fermi_level_percent": -100, "whole_band_gap_of_the_insulating_spin_eV": 6.57, "list_of_orders": [{"order": "parallel spins", "energy_meV_per_magnetic_atom": 0}, {"order": "spins opposed in none of the Zn–Zn pairs at 3.84 Å, none at 5.29 Å and all at 6.06 Å", "energy_meV_per_magnetic_atom": 2.4}, {"order": "spins opposed in none of the Zn–Zn pairs at 3.84 Å, half at 5.29 Å and 1/4 at 6.06 Å", "energy_meV_per_magnetic_atom": 14.7}, {"order": "spins opposed in none of the Zn–Zn pairs at 3.84 Å, all at 5.29 Å and half at 6.06 Å", "energy_meV_per_magnetic_atom": 36}, {"order": "spins opposed in all of the Zn–Zn pairs at 3.84 Å, none at 5.29 Å and half at 6.06 Å", "energy_meV_per_magnetic_atom": 53}]}, "ground_state": {"method": "r²SCAN", "program": "dft", "energy_above_hull_meV_per_atom": 19}, "notes_on_the_results": {"notes": ["By their coarse meshes of k-points, the list's energies can be several meV off.", "The polarisation is averaged over about 0.1 eV, and is negative since it favours the minority spin.", "The magnetic order is undecided, since the lowest states are too close to rank with confidence. One of them has opposed spins and no net moment, and the values are for another. The pairs that F bridges at over 140° are Zn–F–Zn at 3.84 Å (180°).", "This is the lowest state found from seven collinear starts. The list's distances and energies, per Zn, are from rougher runs with fewer k-points, on the structure relaxed from parallel spins. With the full k-points, and relaxed only where that promised a gain, the best other state lies 2.2 meV per Zn higher. The list leaves out further states, from +83 up.", "It is a half-metal, with its gap in the majority spin."]}}